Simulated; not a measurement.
{"property": "binding of a point defect to a dislocation", "host": "SiC", "host_structure": "zinc-blende", "dislocation": "Lomer edge dislocation", "burgers_vector": "1/2⟨110⟩, 3.08 Å long", "line": "⟨110⟩", "glide_plane": "{001}", "core": "C core", "form": "5/7 ring (rings as seen along the line)", "defect": "Be in place of Si", "series": ["Substitutes for Si, and its vacancy, at the Lomer edge dislocation (C core) in 3C-SiC, by defect", "Be in place of Si at the dislocations of 3C-SiC, by dislocation"], "definition": "The defect's energy in the perfect crystal less that at its best place found at the core, each over the same cell without it, so that a positive value means attraction. The defect is defined by the atoms added and removed, and may take any shape. The main value has the Fermi level at the middle of each method's own gap, and on each side the charge that HSE06 makes stable there, among those found. The cores' own bands keep their filling.", "cell": "A periodic cell of 560 atoms, 12.3 Å long along the line, has two straight dislocations of opposite sign. Each lies 15 Å from the nearest other, and the cell was strained to cancel its mean stress, except along the line. The two cores are chemically unlike. One dislocation takes the defect.", "method": "Plane-wave PAW DFT in our DFT code, at 0 K, with no vibrations or spin–orbit coupling. Every run has a cutoff of 330 eV (the middle of its fade, and below the program's default for many elements) and Gaussian smearing of 0.01 eV. r²SCAN relaxed the structures, at its own lattice. The values in HSE06 and a dielectric-dependent r²SCAN hybrid (15.3% exact exchange, which is 1/ε∞ in r²SCAN) are single points on those. Each supercell's energy follows our DFT code's search for lower electronic states, magnetic ones included. The reference is a perfect supercell of 576 atoms with the same length along the line. Forces are under 0.02 eV/Å, at the k-point (¼, ¼, ¼). Charged cells have Kumagai and Oba's correction, with r²SCAN's static permittivity (a mean of 9.8), and the two cells are aligned by the potential at the atoms farthest from the cores. A charge counts only where our own test finds its carriers bound to the defect, and not spread through the cell or along a core. A carrier that only a hybrid's own relaxation would trap is missed.", "search": "At the core the learned potential PET-MAD made 55 relaxations, from unlike sites and from random leaps. At each charge of the main search another learned potential relaxed 34 starts. DFT relaxed 22 structures: the lowest of those and some sites picked for their strain or bonding, and at other charges its own lowest and some with a bond opened. The perfect crystal was searched likewise, with 5 in DFT.", "known_errors": "This kind of calculation missed its small check against measurements. In Si, r²SCAN binds neutral O 44% and neutral B 90% more strongly than measured, and neutral Au 53% more weakly, though measurements average over sites. A weaker check of sites, mostly against images of nitride alloys, passed with 9 of 10: in eight cases in GaN, AlN and diamond (four from one experiment) r²SCAN puts the solute on the observed side of the core, as its size alone would, and in GaN it picks the dislocation that gathers more Al, but not the one that gathers more Mg. Binding energies in other hosts, and the charge levels, are unchecked. In 15 repeats, a cell with 1.8 times the atoms changed r²SCAN's binding by 0.025 eV (3%) on average, and by up to 0.08 eV (20%) for a charged dopant in GaAs. In 5, a longer line changed it by 0.016 eV (1%) on average. In 29 random cases, two searches from different seeds, one twice as wide and neither with exchanges of atoms, gave main values within 0.05 eV in 25. For a vacancy and an interstitial in SiC they differed by 0.6 and 0.7 eV (19 and 66%). In 6 cases the energy at some charge differed by over 0.1 eV, so the other charges and the levels are less sure. On 67 bindings in 14 semiconductors, r²SCAN in VASP differed by 0.024 eV (2%) on average, and at most by 0.18 eV (43%), for Cu in InP. That leaves out five in which VASP ended in another spin state, and those in which it gave no value. In 58 tests of r²SCAN, PBEsol and RPBE on small cells, these settings gave forces within 0.5% of those at 600 eV with the default cores.", "doubts": ["Some of these results are doubtful; see the notes after them."], "charge": {"at_the_core": 0, "in_the_perfect_crystal": -1}, "binding_energy_eV": {"r²SCAN": 1.06, "HSE06": 1.12, "dielectric-dependent r²SCAN hybrid": 0.97}, "agreement": "All find attraction. They span 0.15 eV, or 14% of their mean size.", "by_charge": {"+2": {"r²SCAN at the core": "leaves holes in a band", "r²SCAN in the perfect crystal": "not calculated"}, "+1": {"r²SCAN at the core": "3 C at 1.73–1.80 Å, 1.0 μB", "r²SCAN in the perfect crystal": "not calculated"}, "0": {"r²SCAN at the core": "3 C at 1.68–1.87 Å, 0.0 μB", "r²SCAN in the perfect crystal": "3 C at 1.82 Å, 0.0 μB", "binding_eV": {"r²SCAN": 1.75, "HSE06": 1.98}}, "−1": {"r²SCAN at the core": "3 C at 1.84–1.96 Å, 1.0 μB", "r²SCAN in the perfect crystal": "4 C at 1.83–2.27 Å, 1.0 μB", "binding_eV": {"r²SCAN": 0.95, "HSE06": 1.02}}, "−2": {"r²SCAN at the core": "4 C at 1.89–2.24 Å, 0.0 μB", "r²SCAN in the perfect crystal": "4 C at 1.90 Å, 0.0 μB", "binding_eV": {"r²SCAN": 0.96, "HSE06": 0.93}}}, "charge_levels": {"about": "Transitions between the charges that count, in eV above the perfect crystal's valence edge, so with no shallow, hydrogen-like ones. HSE06 has only the charges that r²SCAN makes stable, or nearly so, in or near its gap, at the core or in the crystal. The core's are given only within the window in which the clean core stays neutral, as judged by the clean array's bands and by opening a bond to trap two carriers.", "r²SCAN": {"crystal's_gap": 1.72, "in_the_perfect_crystal": {"0/−1": 0.18, "−1/−2": 0.92}, "window": [0.34, 1.66], "at_the_core": {"0/−2": 0.94}, "binding_eV_with_the_Fermi_level_at_the_window's_ends": [1.58, 0.96]}, "HSE06": {"crystal's_gap": 2.23, "in_the_perfect_crystal": {"0/−1": 0.25, "−1/−2": 1.24}, "window": [0.34, 2.18], "at_the_core": {"+1/0": 0.51, "0/−1": 1.22, "−1/−2": 1.32}, "binding_eV_with_the_Fermi_level_at_the_window's_ends": [2.06, 0.93]}}, "by_place": {"about": "r²SCAN's binding at each unlike place that it relaxed, with the charge 0 there and in the perfect crystal. It leaves out 3 where the defect didn't hold that charge or the other dislocation changed, which may be lower. ", "columns": ["x from the core's middle (Å)", "y", "the clean site's volume (% over the crystal's)", "nearest atoms", "binding (eV)"], "rows": [[1.4, 1.7, -6.4, "3 C at 1.68–1.87 Å", 1.75], [0.0, 3.6, -10.2, "4 C at 1.73–1.89 Å", 0.49], [7.7, 5.4, 0.0, "4 C at 1.84–2.10 Å", 0.2, "between the dislocations"]]}, "structures_in_r²SCAN": {"about": "Of the main states. Atoms are given in Å from the guest, with z along the line, and at the core y normal to {001}. The crystal's nearest neighbours are 1.89 Å apart. A Löwdin charge depends on its basis, and suits only a comparison of the two places.", "clean_core": {"period_ang": 3.08, "in_6.16_ang_of_line": {"rings_of_3_4_5_or_7_atoms": {"5": 4, "7": 4}, "atoms_without_their_four_usual_neighbours": {"C bonded to 1 C and 3 Si": 4}}, "shortest_and_longest_bonds_ang": {"Si–C": [1.79, 2.07], "C–C": [1.64, 1.64]}, "least_and_greatest_bond_angle_deg": [92, 129]}, "at_the_core": {"ang_from_the_core's_middle": 2.1, "side": "the extra half-plane's (compressed)", "clean_site's_Voronoi_volume_percent_over_the_crystal's": -6.4, "clean_site's_neighbours": {"C": 4}, "electron's_potential_energy_at_the_clean_site_over_the_far_atoms'_eV": 0.35, "nearest_atoms": "3 C at 1.68–1.87 Å", "ang_off_its_site": 0.34, "host_atoms_that_moved_over_0.3_bonds": 0, "Lowdin_charge_e": 1.51, "moment_added_to_the_cell_muB": 0.0, "atoms": ["Be 0.00 0.00 0.00", "C -1.29 1.04 -0.27", "C 1.49 0.79 -0.24", "C -0.57 -1.26 1.27", "C -0.67 -1.36 -1.97", "Si -2.54 -0.17 -0.26", "Si -1.33 2.00 1.25", "Si 1.60 1.82 1.26", "Si 2.70 -0.51 -0.25", "C -2.12 -1.26 1.26", "Si -0.05 -0.19 2.78", "Si 1.58 1.81 -1.76", "Si -1.33 2.00 -1.78", "Si 0.64 -2.64 1.27", "C -2.12 -1.30 -1.87", "C 2.42 -1.62 1.29", "C 0.19 3.00 1.28", "Si 0.65 -2.67 -1.77", "C -1.35 1.04 2.81", "C 1.50 0.77 2.82", "Si -0.06 -0.16 -3.32"]}, "in_the_perfect_crystal": {"nearest_atoms": "4 C at 1.83–2.27 Å", "ang_off_its_site": 0.23, "host_atoms_that_moved_over_0.3_bonds": 0, "Lowdin_charge_e": 1.49, "moment_added_to_the_cell_muB": 1.0, "guest's_Hirshfeld_moment_muB": 0.05, "charge_correction_eV": 0.09, "atoms": ["Be 0.00 0.00 0.00", "C 0.11 1.81 0.19", "C -1.67 -0.71 0.19", "C 1.00 -0.71 -1.35", "C 1.07 -0.76 1.85", "Si -2.54 -0.09 -1.33", "Si -0.77 2.42 -1.33", "Si 0.12 -0.08 -2.86", "Si -2.54 -0.08 1.70", "Si 1.85 2.42 0.18", "Si -1.66 -2.55 0.18", "Si -0.77 2.42 1.70", "Si 0.99 -2.56 -1.35", "Si 2.74 -0.08 -1.35", "Si 2.78 -0.06 1.71", "Si 0.99 -2.60 1.71", "Si 0.09 -0.06 3.27"]}}, "notes_on_the_results": {"doubts": ["So whatever happens over about 5 Å from a core may owe more to the cell than to a lone dislocation."]}, "run_times": ["r²SCAN relaxation of the host alone in the dipole's cell, with a search for lower electronic states, in our DFT code (560 atoms): 261 s on 16 vCPUs (AMD EPYC).", "a search of a defect's sites and shapes, with the learned potential PET-MAD, 2 runs (560 to 576 atoms): 193 to 232 s each on 16 vCPUs (AMD EPYC, Intel Xeon).", "r²SCAN relaxation of the defect in the dipole's cell, with a search for lower electronic states, in our DFT code, 22 runs (560 atoms): 18 to 74 s each on one H100.", "relaxations with a learned potential, and not DFT, 9 runs (560 to 576 atoms): 5 to 9 s each on one shared H100.", "HSE06 single point of the defect in the dipole's cell, with a search for lower electronic states, in our DFT code, 4 runs (560 atoms): 29 to 36 s each on one H100.", "HSE06 single point of the host alone in the dipole's cell, with a search for lower electronic states, in our DFT code (560 atoms): 32 s on one H100.", "r²SCAN relaxation of carriers that the clean core traps, in the dipole's cell, with a search for lower electronic states, in our DFT code, 2 runs (560 atoms): 290 to 336 s each on 16 vCPUs (AMD EPYC).", "dielectric-dependent r²SCAN hybrid single point of the defect in the dipole's cell, with a search for lower electronic states, in our DFT code (560 atoms): 42 s on one H100.", "dielectric-dependent r²SCAN hybrid single point of the host alone in the dipole's cell, with a search for lower electronic states, in our DFT code (560 atoms): 39 s on one H200.", "r²SCAN relaxation of the host alone in the perfect supercell, with a search for lower electronic states, in our DFT code (576 atoms): 245 s on 16 vCPUs (AMD EPYC).", "r²SCAN relaxation of the defect in the perfect supercell, with a search for lower electronic states, in our DFT code, 5 runs (576 atoms): 19 to 60 s each on one H100.", "HSE06 single point of the defect in the perfect supercell, with a search for lower electronic states, in our DFT code, 3 runs (576 atoms): 29 to 105 s each on one H100.", "HSE06 single point of the host alone in the perfect supercell, with a search for lower electronic states, in our DFT code (576 atoms): 29 s on one H200.", "dielectric-dependent r²SCAN hybrid single point of the defect in the perfect supercell, with a search for lower electronic states, in our DFT code (576 atoms): 38 s on one H100.", "dielectric-dependent r²SCAN hybrid single point of the host alone in the perfect supercell, with a search for lower electronic states, in our DFT code (576 atoms): 36 s on one H200."]}